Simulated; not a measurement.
{"film": "amorphous InGaZnO₄", "defect": "two H in an oxygen vacancy", "method": "Plane-wave PAW DFT in VASP 6.6.1, with the potentials In_d, Ga_d_GW, Zn, O and H, at 450 eV, in a periodic amorphous cell of about 72 metal atoms, made self-consistent at the one k-point (¼, ¼, ¼). Each run begins with a rough one in PBEsol, which in a charged cell gives a BRMIX warning, as it starts from neutral atoms. Every run is a single point at a structure that r²SCAN relaxed in our DFT code, in a cell that a learned potential had quenched. A defect's structure is a minimum from a search about one site. It needn't be the lowest there, nor its charge the stable one. The cell has one defect for about 100 O, and a uniform background cancels any charge. Its O are matched to the perfect film's by the least movement, which also names any vacant site, and a distance from the defect is from the nearest of that site and its H. r²SCAN and LAK are meta-GGAs, and HSE06 is a screened hybrid. A shift is a core electron's binding energy, as XPS sees it, less its element's mean in the perfect cell. An initial-state shift has no hole, and is that of the depth of r²SCAN's 1s level, for the metals too. A shift with the hole comes from the cost in total energy of taking an electron from one atom's O 1s, In 3d, Ga 2p or Zn 2p shell and out of the cell, while the valence electrons relax, without spin, and the atoms and the other core electrons are held. That cost less the 1s level's depth is set against its mean over eight O, or two atoms of that metal, drawn at random from the perfect cell, and the difference is added to the initial-state shift. A defect's cell is aligned with the perfect one on the levels of the half of the atoms that lie furthest from the defect. The atoms described are any hydroxyl's O, the nearest metal to any H on metal and, where electrons are trapped, the nearby metal or pair of metals whose spheres gain most s electrons in r²SCAN. Beside an H, those must also match the metals that hold the electrons in our DFT code. If that leaves no O or no metal, the most changed one is added, which is that within 4 Å whose 1s level the defect moves most, up or down. In, Ga and Zn count as bonded to O within 2.65, 2.35 and 2.5 Å, and to H within 2.45, 2.2 and 2.25, and H to O within 1.3.", "film's_making": "The film is modelled by 8 cubic, periodic and stoichiometric cells of 168 atoms, with no surface and no hydrogen of their own. A learned potential cooled each from a melt, at 10 K/ps from 1,900 to 700 K, at no pressure. r²SCAN relaxed the cells to zero pressure, though a cube keeps a shear stress of about 1 GPa, and aged them: it put a vacancy (neutral, and +2) or a proton at each O, or a hydride beside each metal atom, relaxed, undid that and relaxed again, and kept any form that was over 0.04 eV lower with no O–O or metal–metal bond. A wider search can still find lower ones. A sputtered or ALD film isn't made so, and its structure may differ.", "known_errors": "An initial-state shift can have the wrong sign beside a defect: in our first 450 or so defects, r²SCAN's hole added 0.4 to 1.0 eV at a hydroxyl, and took 0.3 to 1.0 eV from a metal with trapped electrons, 0.2 ± 0.1 from a hydride's metal and 0.1 ± 0.2 from an O beside a vacancy. Beside a charged defect that was alone, with no free carriers, the shifts would be roughly 0.2 eV higher for each positive charge and lower for each negative one, which can be 100% of them, and that isn't added. The few drawn atoms leave the zero of the shifts with a hole unsure by about 0.04 eV, or 8% of a shift of 0.5 eV. In five defects' cells, a cutoff of 600 eV or four k-points moved r²SCAN's shifts by at most 0.01 eV, or 2% of their mean size. Between gases, such shifts were within about 5% of those of PySCF with all electrons, though each metal had only two or three gases. No larger cell was tried, and no second code has repeated a film.", "lab_check": "Against hydroxyls' measured O 1s shifts in eight crystalline hydroxides and oxyhydroxides, r²SCAN's were 14% (0.16 eV) off on average, mostly too small, which passes our bar of 25%. LAK's and HSE06's were 12% off. In amorphous InGaZnO₄, ZnGa₂O₄ and ZnAl₂O₄, seven separations of O 1s from a metal's line, less the same in that metal's own oxide, were 92% (0.23 eV) off in r²SCAN, which misses that bar, though the sources themselves scatter by 0.1 to 0.3 eV. The shifts of metal–metal bonds in GaSe and InSe had the right sign and were 33% too small, but are too few for a test. No shift at a vacancy or a hydride was checked.", "series": "XPS shifts: pairs of H in oxygen vacancies in amorphous InGaZnO₄", "cell": {"name": "cell 8, site 155", "atoms_with_no_defect": "In24 Ga24 Zn24 O96", "side_Å": 12.92, "film's_density_g/cm³": 5.84}, "charge": "+2", "hydrogen_is": "one H on metal and a hydroxyl", "metals_about_the_vacant_site_in_the_perfect_film": "In3Zn", "atoms_within_4_Å_of_the_defect_or_described_below,_by_their_numbers_in_this_cell,_xyz_in_Å": "the vacant site: -0.42 -0.04 0.35; H 167: 0.00 0.00 0.00; H 168: 3.59 -0.86 -0.71; O 106: 2.81 -0.28 -0.75; In 23: 1.03 -1.41 0.37; In 21: -1.06 0.87 -1.70; O 73: 5.53 -1.64 0.14; In 8: -2.55 -1.15 0.34; Zn 65: -1.10 0.46 2.63; Ga 30: 2.45 0.63 -2.43; O 112: 0.67 -0.47 2.67; O 160: -0.99 -2.60 0.19; Zn 52: 4.16 -2.95 0.85; Ga 33: 5.90 0.21 0.11; O 115: -2.81 0.92 -0.52; O 118: -1.77 -1.17 -1.77; O 95: 4.06 -3.60 -1.02; Zn 70: 5.71 -2.45 -1.65; Zn 68: 3.01 1.70 0.32; O 150: -0.53 2.69 -0.70; O 154: 2.36 -2.50 1.37; O 124: 6.01 0.37 -1.80; O 96: -1.63 2.17 1.94; O 155: 0.66 0.45 -2.88; Zn 67: 0.05 2.82 1.23; O 144: 4.82 1.44 0.85; O 102: 1.19 -2.60 -1.55; O 93: 2.75 -1.07 -3.69; O 108: -2.77 -0.58 2.33; In 0: 2.89 -3.07 -2.86; O 89: 1.79 1.99 1.81; Ga 31: -0.68 -2.72 -1.86; O 86: 2.26 2.19 -1.35; O 75: 4.89 -2.77 -3.40; Zn 69: -2.75 2.81 0.27; Ga 41: 1.92 0.84 3.23; Ga 46: 0.88 3.39 -1.68; O 166: 3.38 1.51 -3.80", "atoms": [{"line": "O 1s of atom 106", "is": "a hydroxyl's O", "neighbours_(and_how_many_O_each_metal_has)": "Ga at 1.94 Å (5 O), Zn at 2.25 Å (5 O), In at 2.39 Å (5 O); H at 0.969 Å", "from_the_defect_Å": 0.97, "in_the_perfect_film": "Ga at 1.86 Å (5 O), Zn at 2.02 Å (4 O), In at 2.13 Å (4 O)", "moved_from_there_Å": 0.11, "initial-state_shift_in_r²SCAN_eV": 1.26, "of_which_the_change_from_the_perfect_film_eV": 1.65, "shift_with_the_hole_eV": {"r²SCAN": 1.89, "LAK": 2.05, "HSE06": 1.91}}, {"line": "In 3d of atom 23", "is": "the nearest metal to an H on metal", "neighbours": "O at 1.98, 2.26, 2.35, 2.39 and 2.51 Å; H at 1.79 Å; nearest metal Ga at 3.10 Å", "from_the_defect_Å": 1.79, "in_the_perfect_film": "O at 2.00, 2.06, 2.13 and 2.22 Å; nearest metal Ga at 3.20 Å", "moved_from_there_Å": 0.23, "initial-state_shift_in_r²SCAN_eV": 0.66, "of_which_the_change_from_the_perfect_film_eV": 0.73, "shift_with_the_hole_eV": {"r²SCAN": 0.46, "LAK": 0.46, "HSE06": 0.48}}], "other_atoms_within_4_Å": {"columns": "the atom (and its neighbours), its distance from the defect in Å, its initial-state shift in r²SCAN, and the change in that from the perfect film, in eV", "rows": ["In 21 (5 O and 1 H, was 6 O) 2.18 0.18 0.50", "O 73 (GaZn3) 2.26 0.59 0.25", "In 8 (5 O, was 6 O) 2.41 0.51 0.60", "Zn 65 (4 O, was 5 O) 2.44 0.54 0.52", "Ga 30 (5 O) 2.54 0.27 0.36", "O 112 (In2GaZn, was InGaZn) 2.60 0.64 0.59", "O 160 (In3Ga, was In2Ga) 2.62 0.44 0.62", "Zn 52 (4 O) 2.67 -0.19 0.23", "Ga 33 (4 O) 2.67 -0.12 0.15", "O 115 (In3Zn) 2.72 0.37 0.50", "O 118 (In2Ga2) 2.75 0.45 0.47", "O 95 (InGaZn2) 2.80 -0.08 0.14", "Zn 70 (4 O) 2.81 -0.16 0.14", "Zn 68 (5 O, was 4 O) 2.81 -0.22 0.29", "O 150 (InGaZn2) 2.83 0.41 0.20", "O 154 (In2Zn) 2.91 -0.37 0.24", "O 124 (InGa2) 2.93 -0.11 0.05", "O 96 (Zn4) 2.98 0.34 0.34", "O 155 (In2Ga2) 2.99 0.24 0.12", "Zn 67 (4 O) 3.03 0.28 0.12", "O 144 (Ga2Zn) 3.04 0.01 0.16", "O 102 (In2GaZn) 3.08 0.37 0.14", "O 93 (In3Ga) 3.10 0.45 0.22", "O 108 (In2Zn2) 3.12 0.26 0.34", "In 0 (6 O) 3.16 0.22 0.12", "O 89 (GaZn3) 3.24 0.51 0.07", "Ga 31 (5 O) 3.37 0.57 0.28", "O 86 (Ga2Zn) 3.39 -0.33 0.26", "O 75 (In2Zn2) 3.55 -0.46 0.07", "Zn 69 (5 O) 3.69 0.35 0.19", "Ga 41 (4 O) 3.81 0.31 0.23", "Ga 46 (4 O) 3.88 0.14 0.16", "O 166 (InGa2) 3.90 0.25 0.06"]}, "initial-state_shifts_in_r²SCAN_of_the_cell's_94_O_other_than_a_hydroxyl's": {"mean_change_from_the_perfect_film_of_the_19_within_4_Å_eV": 0.26, "greatest_eV": {"here": 1.06, "at_the_same_sites_in_the_perfect_film": 0.99}, "number_over_+0.8_eV": {"here": 2, "at_the_same_sites_in_the_perfect_film": 1}}, "rough_addition_to_the_shifts_beside_the_defect_if_it_were_alone,_with_no_background_or_free_carriers,_as_a_point_charge_in_the_film's_calculated_static_permittivity_eV": 0.4, "mean_seconds_for_one_hole_on_16_vCPUs,_with_the_last_two_starting_from_r²SCAN's_orbitals": {"the start in PBEsol": 250, "r²SCAN": 378, "LAK": 468, "HSE06": 2506}, "run_times": ["r²SCAN ground state, with core levels and field gradients, in VASP, 2 runs (168 to 169 atoms): 492 to 694 s each on 16 vCPUs (AMD EPYC).", "single points with a core hole in r²SCAN, then LAK, then HSE06, in VASP, 2 runs (169 atoms): 3,520 to 3,689 s each on 16 vCPUs (AMD EPYC, Intel Xeon).", "LAK ground state, with core levels and field gradients, in VASP (169 atoms): 505 s on 16 vCPUs (AMD EPYC).", "HSE06 ground state, with core levels and field gradients, in VASP (169 atoms): 3,914 s on 16 vCPUs (AMD EPYC)."]}